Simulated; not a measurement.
{"material": "bilayer BaSb₂F₁₂", "family": "bilayers of layered halides, oxides and other crystals", "design": {"layer": "BaSb2F12"}, "joint": "bilayer BaSb₂F₁₂", "method": "Two layers in vacuum, at 0 K, with their atoms and lattice relaxed in r²SCAN+rVV10 (PAW, 500 eV, and 700 eV for the lattice). They are also pressed up to 1.2 Å closer and relaxed again, and the lower minimum is kept. Stiffnesses are those between the layers' centres of mass, with each plane of atoms free to move as a whole, and that for shear is the mean of two directions. The parted layers keep the joint's lattice. Where a crystal has two unlike gaps that alternate, only one is calculated. Band gaps are found on a k-mesh, where any spin–orbit shift is r²SCAN's, and any shift to HSE06 is interpolated from a mesh that may be coarser. Energies and forces have no spin–orbit coupling or dipole correction. No other stacking, magnetic order or charge-density wave is sought.", "check_against_measurements": {"summary": "The gap was compared with those of 43 bulk crystals (Crystallography Open Database), 36 of them with halogens outermost. On the 40 that gave a value it was 0.02 Å too wide on average, and 0.11 Å off in a change between two of them, against 1.0 Å for predicting none. Only three had gaps under 2 Å, which came out about 0.16 Å too narrow, and without them the error is 0.09 Å against 0.46. All but one had at most 8 atoms in a layer's cell, as only half of the list does. The comparison leaves out hydroxides, which are unchecked, and five layers with pnictogens outermost that had been compared earlier, one of which was 1.1 Å wider than its bulk crystal. The stiffnesses were compared with 13 crystals' each, nearly all from a bulk crystal's elastic constants or vibrations, which needn't be a bilayer's. A change in the shear stiffness was off by a factor of 2.3, against 2.7 for predicting none, and one in the normal stiffness by a factor of 2.6, which is no better than predicting none. Without that same pnictogen the factors are 1.5 and 1.9. The work of separation is unchecked.", "properties": {"gap between the layers": {"bar": "met", "least_change_taken_as_resolved": "0.35 Å"}}, "failed": {"normal stiffness": "an error in a change of 0.96 in the logarithm, against a bar of 0.25 and 0.88 for predicting no change"}}, "start": "The layers began as they lie in a library's structure of the crystal, in space group 1, which a learned potential had relaxed. Their gap began at 1.15 Å. Once relaxed, they were pressed 1.2 Å closer and relaxed again, which led to the same energy, within 0.002 J/m².", "spins": "The calculation has no spin polarisation.", "k_mesh": [11, 11], "values": {"normal_stiffness_GPa_per_nm": 55.6, "breathing_mode_per_cm": 27.5, "breathing_mode_share_of_rigid_motion": 0.88, "shear_stiffness_GPa_per_nm": 26.0, "shear_modes_per_cm": [15.2, 19.8], "gap_between_outermost_nuclei_angstrom": 0.731, "nearest_atoms": "F–F", "nearest_distance_angstrom": 2.79, "work_of_separation_J_per_m2": 0.277, "rigid_pull_angstrom_and_J_per_m2": [[-0.3595, 0.089], [-0.1795, 0.0171], [0.0005, 0.0], [0.1805, 0.0106], [0.3605, 0.034], [0.5405, 0.062], [0.7205, 0.0904], [0.9005, 0.117], [1.0805, 0.1406]], "one_layer_as_it_lies_in_the_joint": {"method": "HSE06 plus r²SCAN's spin–orbit shift", "band_gap_eV": 7.71}, "bilayer": {"method": "HSE06 plus r²SCAN's spin–orbit shift", "band_gap_eV": 7.13}}, "structure_before_relaxing": {"lattice_angstrom": [[5.4309, 0.0, 0.0], [-2.8016, 5.2872, 0.0], [0.0, 0.0, 32.4]], "symbols": ["Ba", "F", "F", "Sb", "F", "F", "F", "Sb", "F", "F", "F", "F", "F", "F", "F", "Ba", "F", "F", "Sb", "F", "F", "F", "Sb", "F", "F", "F", "F", "F", "F", "F"], "positions_angstrom": [[-2.318, 5.189, 11.219], [3.374, 0.4, 10.04], [-1.245, 2.954, 9.706], [2.762, 1.902, 8.914], [1.757, 2.469, 10.51], [2.55, 3.439, 13.097], [1.221, 0.789, 8.61], [3.361, 1.962, 14.09], [2.113, 3.46, 8.061], [1.959, 0.854, 13.299], [4.333, 1.593, 12.416], [3.804, 1.246, 7.498], [-0.66, 3.148, 14.523], [4.225, 0.432, 14.801], [2.312, 2.291, 15.624], [0.512, 3.585, 20.497], [-2.029, 4.083, 19.318], [1.585, 1.35, 18.984], [0.161, 0.298, 18.192], [4.586, 0.865, 19.788], [-0.052, 1.836, 22.375], [1.249, 4.472, 17.888], [0.76, 0.358, 23.369], [-0.489, 1.856, 17.339], [1.987, 4.537, 22.577], [-1.07, 5.276, 21.694], [-1.599, 4.929, 16.776], [2.169, 1.544, 23.802], [-1.178, 4.116, 24.08], [-0.289, 0.687, 24.902]], "layer": [0, 0, 0, 0, 0, 0, 0, 0, 0, 0, 0, 0, 0, 0, 0, 1, 1, 1, 1, 1, 1, 1, 1, 1, 1, 1, 1, 1, 1, 1]}, "structure": {"lattice_angstrom": [[4.8373, 0.9994, 0.0], [-1.4911, 4.7016, 0.0], [0.0, 0.0, 32.4]], "symbols": ["Ba", "F", "F", "Sb", "F", "F", "F", "Sb", "F", "F", "F", "F", "F", "F", "F", "Ba", "F", "F", "Sb", "F", "F", "F", "Sb", "F", "F", "F", "F", "F", "F", "F"], "positions_angstrom": [[-0.758, 4.047, 11.873], [3.051, 0.538, 10.599], [-1.471, 2.12, 9.992], [2.119, 1.793, 9.441], [1.135, 2.197, 11.072], [1.759, 3.862, 13.165], [0.84, 0.392, 9.309], [2.698, 2.592, 14.297], [1.068, 3.029, 8.537], [1.438, 1.286, 13.731], [3.672, 2.21, 12.656], [3.112, 1.272, 7.973], [-0.852, 2.983, 14.442], [3.754, 1.321, 15.154], [1.725, 3.101, 15.786], [2.402, 3.992, 20.437], [-0.033, 4.285, 19.113], [1.776, 2.149, 18.574], [0.474, 0.863, 18.051], [4.436, 2.262, 19.746], [-0.165, 1.233, 22.659], [2.51, 5.193, 17.944], [1.543, 0.564, 23.062], [-0.611, 2.149, 17.255], [4.563, 4.865, 21.738], [0.676, 6.225, 21.463], [-0.105, 5.078, 16.517], [2.031, 1.992, 24.134], [1.813, 4.53, 23.01], [0.99, -0.556, 24.426]], "layer": [0, 0, 0, 0, 0, 0, 0, 0, 0, 0, 0, 0, 0, 0, 0, 1, 1, 1, 1, 1, 1, 1, 1, 1, 1, 1, 1, 1, 1, 1]}, "run_times": ["r²SCAN+rVV10 relaxation of the lattice in the DFT code, 5 runs (30 atoms): 1,269 to 4,392 s each on 16 vCPUs (AMD EPYC, Intel Xeon).", "r²SCAN+rVV10 relaxation, 3 runs (15 to 30 atoms): 246 to 313 s each on 16 vCPUs (AMD EPYC).", "r²SCAN+rVV10 single points, 33 runs (30 atoms): 66 to 1,105 s each on 16 vCPUs (AMD EPYC, Intel Xeon).", "r²SCAN+rVV10 band edges, 4 runs (15 to 30 atoms): 27 to 138 s each on 16 vCPUs (AMD EPYC).", "r²SCAN spin–orbit band edges, 2 runs (15 to 30 atoms): 135 to 603 s each on 60 vCPUs (Intel Xeon).", "HSE06 band edges, 2 runs (15 to 30 atoms): 444 to 1,688 s each on 16 vCPUs (AMD EPYC)."]}